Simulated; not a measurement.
{"formula": "SrCaN", "space_group": "P2_1/m", "property": "orbital make-up of the electronic states", "method": {"name": "r²SCAN+rVV10, with Löwdin's projections of the states", "program": "our DFT code", "known_error": "In our tests on 61 crystals, our DFT code and VASP agreed within 0.05 eV on a centre and 1 point on a share nine times in ten, but another choice of orbitals often changes a share by 10 to 60% of itself, and typically moves a centre by 0.1 eV, or by 0.3 for an early metal's d and 0.7 for a metal's p."}, "notes": ["Our DFT code projects the states on free atoms' orbitals, made orthogonal by Löwdin's method, and our own script averages over energy, so counts and shares are approximate.", "A shell's centre is the mean energy of the middle 80% of its filled states, over all its element's atoms, and its marks are the means around their 10% and 90% points. Its count includes its share of the bonds, so a formally empty shell has one too.", "What a shell has below the lowest energy that is counted, as in the 2s bands of N, O and F, is left out, so its count can be short.", "Energies are from the Fermi level, and states are counted down to −12 eV. A shell may have gaps between its marks, so its centre is a mean and needn't be a level. Weight in a distant band can pull a mark far out, and the centre too.", "Densities of states are of both spins, and are converged to about 5%, except beside narrow peaks and in dips. Those at the Fermi level are averaged over about 0.1 eV, so beside a steep edge they take in its tail.", "The rest of the states lies in shells that aren't named, such as most elements' outer s, or in no orbital, as between the atoms. Most metals' empty p shells aren't projected on, so their neighbours' counts and shares take in part of that weight.", "The empty d shells of Sr and Ca are projected on for the shares, and not for the counts.", "The d shells of Sr and Ca are wide enough to take in part of the neighbours' states, so their weight at the Fermi level can be too high."], "values": {"filled_shells": {"N 2p": {"electrons_per_atom": 4.9, "centre_eV": -1.98, "lower_mark_eV": -2.7, "upper_mark_eV": -1.5}}, "states_at_the_fermi_level_per_eV_per_atom": 0.27, "mean_states_per_eV_per_atom_in_ranges_from_the_fermi_level": {"−1.5 to 0 eV": 0.22, "−0.3 to 0 eV": 0.28, "0 to 0.3 eV": 0.28, "0 to 1.5 eV": 0.32}, "shares_at_the_fermi_level_percent": {"Sr 4d": 35, "Ca 3d": 17, "N 2p": 12, "the rest": 36}, "states_at_the_fermi_level_per_eV_per_atom_of_its_element": {"Sr 4d": 0.29, "Ca 3d": 0.14, "N 2p": 0.099}}, "structure": {"cell": {"a": 6.412, "b": 3.695, "c": 7.203, "beta": 110.77}, "sites": [["Sr", "2e", 0.0004, 0.25, 0.293], ["Ca", "2e", 0.4881, 0.25, 0.6801], ["N", "2e", 0.7402, 0.25, 0.4982]], "relaxed_in": "r²SCAN+rVV10", "starting_structure": "a calculated one from the Alexandria database"}, "ground_state": {"method": "r²SCAN+rVV10", "program": "our DFT code", "energy_above_hull_meV_per_atom": 10, "magnetic_order": "none"}, "notes_on_the_results": {"notes": ["Within 1.5 eV of the Fermi level the density of states, per eV and atom and averaged over about 0.1 eV, is highest (0.71) at the upper end of that range. Within 1.5 eV of the Fermi level it is lowest (0.076) at −1.35 eV."]}, "run_times": {"this_property": ["Our DFT code, r²SCAN+rVV10 single point with density of states, 2 runs (6 atoms, 360 k-points, 1,980-point k-mesh for the density of states): 23 to 24 s each on 16 vCPUs (AMD EPYC).", "Of these, the runs added for the analysis of the shells (methods run: r²SCAN+rVV10) used 6.4 vCPU-minutes.", "Of these, the runs added for the analysis of the Fermi level (methods run: r²SCAN+rVV10) used 6.1 vCPU-minutes.", "A calculation may also rest on runs that weren't added for it."]}}